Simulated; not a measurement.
{"formula": "BaSr2As", "space_group": "R3m", "property": "magnetic moments under pressure", "method": {"name": "r²SCAN+rVV10, from cells of slightly less and more volume with the shape and atoms relaxed, at 0 K", "program": "dft", "known_error": "In our tests of r²SCAN on three strongly magnetic metals, the net moment's fall with pressure was within 12% of the measured one in two of them, but three times too small in YFe₂, and in 29 crystals whose d ln m/d ln V was 1 or more, another meta-GGA found no magnetic order in half, and typically differed by a factor of two in the rest."}, "caution": "The crystal's structure or ground state is in some doubt; see the notes after the results.", "structure": {"cell": {"a": 4.582, "c": 32.136}, "sites": [["Ba", "3a", 0, 0, 0], ["Sr", "3a", 0, 0, 0.2197], ["Sr", "3a", 0, 0, 0.4553], ["As", "3a", 0, 0, 0.8381]], "relaxed_in": "r²SCAN+rVV10", "starting_structure": "a calculated one from the Alexandria database"}, "values": {"log_moment_slope_with_log_volume": -0.08, "hydrostatic_bulk_modulus_GPa": 14.6}, "ground_state": {"method": "r²SCAN+rVV10", "program": "dft", "energy_above_hull_meV_per_atom": 77, "magnetic_order": "antiferromagnetic"}, "notes_on_the_results": {"notes": ["With 2% less and more volume (steps of 0.02 in ln V), and the shape and atoms relaxed, in the same magnetic order, the pressure changes by +0.31 and −0.28 GPa, which is a bulk modulus of 14.6 GPa. Each 1% of volume changes a by 0.24% and c by 0.52%.", "The integral of the spin density's size, which is 0.37 μB per atom, changes by +0.17% when squeezed and by −0.16% when stretched, so d ln m/d ln V is −0.08.", "The remaining notes are on the crystal's structure and ground state.", "DFT often gives a metal weak moments that the real one lacks, so this one's may not be real.", "The ground state's bands, in r²SCAN+rVV10, touch or overlap only slightly, and that functional can close a real gap."]}, "run_times": {"this_property": ["r²SCAN+rVV10 relaxation in a fixed cell, 5 runs (8 atoms, 242 k-points, spin-polarised): from 55 s to 1.9 min (both of those: 3 steps) on 16 vCPUs (Intel Xeon), summing to 6.6 min."]}}